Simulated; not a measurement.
{"material": "amorphous SiO₂/largely crystalline HfO₂ with an oxide layer of 75% Tb and 25% Y", "family": "dipole layers between amorphous silica and largely crystalline hafnia", "design": {"dopant": "Tb", "codopant": "Y", "share": 25}, "added_cations_1e14_per_cm2": {"Tb": 5.44, "Y": 1.81}, "method": "Learned potentials made this structure. NEP89 quenched the two films, and PET-MAD relaxed them, and then, with every mass set to 25 u, melted the middle of the stack at 5000 K, held it at 3200 K for 4.5 ps, cooled it to 1400 K in 9 ps and then to 100 K, and relaxed it. r²SCAN in our DFT code at 500 eV (PAW, Γ point, dipole correction) then relaxed it for up to 12 steps, towards 0.12 eV/Å. Atoms tagged 0 stayed where the potentials put them, and those tagged 2 moved as one body. The undoped stacks' and crystalline oxides' values were calculated beforehand in our DFT code, with the same PAW files. A threshold shift is the vacuum step of a blank, which is the same stack with a layer of HfO₂, less this stack's. The learned potential is poor for open 4f shells, so it melted Y in place of Tb, and only the DFT relaxation tells the two apart. There Tb is trivalent, with its 4f electrons held in the core, so their levels are left out of the gap.", "check_against_measurements": "This method missed its check: for six elements, differences between mean shifts were 0.32 V off, where 0.25 was allowed and predicting no change gives 0.44. That supports a large change's direction, and not its size. The other quantities are unchecked. No measured shift was compared for Tb. Measured with Y alone, in other stacks: −0.14 V for 0.1 nm of its oxide, and −0.22 V for 0.7 nm (Zheng et al., IEEE Transactions on Electron Devices, 2022).", "limits": "There is no silicon channel, gate metal or fixed charge, and the layer was put at the interface by hand. The potentials have no explicit long-range electrostatics. PET-MAD's energies favour large dipoles more than r²SCAN's do, so it probably exaggerates differences between layers. The slab's free faces can set its gap. The melt's height is fixed by an assumed volume for each oxide, which the added thickness mostly repeats.", "note": "This is one small glass. Its step scatters from glass to glass by 0.6 to 1.2 V, depending on the layer, so only the mean of many is a prediction. A state's shares are as our DFT code divides it among the atoms, and another division would give other shares.", "caution": "Some of these results are doubtful; see the notes after them.", "zero_of_the_shifts": "The blank only adds HfO₂ to HfO₂, which should shift nothing, yet its vacuum step lies 0.26 ± 0.05 V from that of the stack with no layer, for an unknown cause. So the zero of these shifts is unsure by about that much, and those from the blank were mostly more negative than the measured ones.", "threshold_shift_of_all_cells_V": {"mean": -0.45, "standard_error": 0.07, "cells": 126, "mean_from_the_stack_with_no_layer": -0.193}, "r2SCAN": {"vacuum_step_hafnia_less_silica_eV": -2.242, "slab_gap_eV": 3.554, "highest_filled_state_shares": {"O": 0.96, "Si": 0.03, "Hf": 0.0, "Tb": 0.0, "Y": 0.0}, "lowest_empty_state_shares": {"O": 0.51, "Si": 0.0, "Hf": 0.47, "Tb": 0.02, "Y": 0.0}, "threshold_shift_V": 0.243, "largest_force_left_eV_per_angstrom": 0.113, "dopants": {"Tb": {"effective_coordination_number": 4.69, "oxygen_bond_angstrom": 2.259, "share_of_its_oxygens_on_Si": 0.29, "share_of_its_oxygens_on_Hf": 0.75}, "Y": {"effective_coordination_number": 5.11, "oxygen_bond_angstrom": 2.277, "share_of_its_oxygens_on_Si": 0.55, "share_of_its_oxygens_on_Hf": 0.45}}, "Si_O_Si_bridges": 41, "oxygens_on_one_Si": 14, "O_O_bonds": 0}, "HSE06_on_that_structure": {"vacuum_step_hafnia_less_silica_eV": -2.382, "slab_gap_eV": 4.64}, "structure_from_the_learned_potentials": {"cell_angstrom": [10.5, 10.5, 29.0], "elements": "O O O O Si O O Si O O O Si O O Si O O Si O O O O O O O O O O Si O Si O Si O O Si O Si O O O O Si O Si O O Si O O Si Si Si O O Si O O O O O Si Si O Si Si O Si Si Si O O O O O O O O O O O Hf Hf O Hf Hf O O O O O O O O O O O O O Hf O Hf O Hf O O O Hf O O O O Hf O O O O O Hf O Hf O Hf Hf Hf Hf Hf Hf Hf Hf O O O Hf Hf O O Hf O O O Hf O Hf Tb O O O O Tb O O Y Tb O Tb Tb O O O O Y O Tb", "tags": "10111101010011110011001101001001100010001001010101010111000000010100100111211111222121211122212122222212121112221111221211211111212212222222111211111111111111111111", "positions_angstrom": [[1.129, 2.039, 9.697], [8.316, 8.392, 5.363], [5.359, 3.655, 11.444], [1.904, 1.434, 12.189], [2.334, 2.087, 10.811], [8.211, 4.968, 12.265], [6.318, 6.711, 5.184], [6.165, 2.214, 11.475], [1.421, 1.264, 5.438], [7.403, 1.022, 17.11], [6.534, 1.057, 5.863], [5.37, 5.598, 5.876], [4.687, 9.57, 10.232], [4.198, 5.142, 9.602], [8.258, 9.411, 11.267], [9.999, 3.216, 12.655], [9.181, 1.003, 5.504], [1.27, 0.757, 8.735], [6.079, 1.324, 10.124], [6.868, 9.725, 11.99], [0.269, 9.429, 5.639], [5.67, 9.144, 5.671], [8.75, 7.93, 11.93], [3.582, 7.523, 9.017], [2.613, 5.385, 7.479], [5.321, 7.212, 11.217], [7.86, 4.992, 8.04], [8.038, 2.604, 7.221], [4.0, 4.527, 11.09], [3.978, 0.631, 5.639], [2.709, 4.539, 6.095], [9.148, 6.248, 9.905], [4.223, 8.058, 10.438], [3.137, 3.019, 6.392], [5.168, 0.045, 7.936], [8.206, 8.943, 8.263], [1.55, 10.034, 9.771], [0.126, 0.5, 6.022], [1.202, 4.577, 5.503], [2.591, 0.856, 7.808], [2.668, 3.645, 10.993], [9.595, 8.329, 7.685], [6.825, 8.054, 5.946], [2.835, 8.172, 11.367], [2.78, 1.459, 6.307], [3.634, 1.421, 10.059], [8.992, 4.563, 5.701], [9.897, 6.97, 11.141], [10.44, 6.802, 5.71], [7.74, 2.466, 11.631], [10.389, 5.257, 6.183], [1.414, 9.011, 11.033], [3.793, 6.082, 8.32], [9.337, 0.065, 11.313], [9.318, 3.762, 10.003], [5.966, 1.463, 16.501], [3.939, 5.173, 5.207], [8.042, 10.459, 7.698], [7.034, 8.044, 7.574], [0.086, 0.824, 7.634], [4.993, 6.322, 7.277], [9.786, 8.22, 6.069], [7.77, 4.099, 6.691], [7.919, 8.922, 9.791], [9.235, 4.966, 8.91], [4.835, 0.474, 9.496], [6.305, 4.276, 6.032], [5.329, 0.082, 6.313], [8.846, 3.632, 11.569], [7.97, 1.132, 6.586], [10.423, 5.112, 7.818], [0.976, 9.35, 12.54], [1.016, 5.737, 14.717], [4.879, 8.976, 17.9], [5.807, 7.058, 23.762], [7.018, 3.272, 19.214], [4.586, 3.46, 20.127], [9.847, 8.988, 18.088], [4.535, 0.02, 20.094], [7.748, 7.957, 16.619], [8.57, 1.806, 21.999], [1.85, 8.803, 23.388], [4.436, 0.054, 22.289], [4.953, 1.673, 17.826], [9.683, 3.556, 22.288], [5.828, 5.108, 19.482], [5.848, 5.301, 21.806], [7.647, 8.195, 19.396], [9.666, 1.734, 18.082], [4.651, 5.03, 17.927], [8.249, 7.052, 23.814], [2.997, 0.054, 23.812], [3.321, 5.305, 22.0], [1.918, 10.447, 19.936], [0.556, 7.056, 23.76], [9.932, 3.68, 20.11], [5.807, 3.554, 23.763], [0.599, 8.802, 21.803], [2.998, 3.554, 23.816], [1.849, 5.304, 23.388], [8.248, 0.053, 23.812], [7.102, 8.803, 23.389], [5.392, 0.424, 15.443], [1.85, 1.802, 23.388], [2.069, 8.541, 18.251], [0.598, 5.305, 21.802], [10.144, 7.076, 20.124], [0.624, 8.93, 19.674], [5.023, 6.978, 20.104], [3.32, 1.805, 21.999], [8.572, 8.803, 21.999], [8.569, 5.305, 21.998], [8.705, 7.116, 18.164], [6.412, 8.457, 14.307], [1.909, 4.008, 18.872], [9.848, 0.03, 20.156], [8.248, 3.556, 23.816], [5.848, 1.796, 21.806], [8.741, 8.409, 14.958], [0.597, 1.795, 21.804], [3.483, 3.356, 17.691], [7.477, 5.562, 18.309], [7.1, 1.802, 23.39], [5.838, 8.802, 19.672], [9.813, 4.995, 13.949], [0.514, 5.189, 19.643], [5.872, 1.818, 19.747], [8.65, 0.082, 18.475], [4.435, 3.555, 22.292], [3.261, 10.235, 18.464], [2.998, 7.054, 23.813], [5.848, 8.802, 21.805], [7.061, 0.193, 19.692], [9.686, 0.055, 22.287], [7.1, 5.304, 23.39], [3.32, 8.804, 21.999], [0.557, 3.556, 23.758], [4.435, 7.056, 22.289], [5.808, 0.055, 23.761], [0.556, 0.054, 23.76], [10.452, 5.973, 17.846], [6.554, 10.429, 13.799], [5.749, 5.725, 14.542], [9.686, 7.055, 22.287], [1.416, 7.15, 16.417], [3.257, 7.414, 15.219], [9.199, 3.977, 15.489], [8.617, 6.604, 14.244], [8.488, 10.373, 14.246], [8.241, 3.348, 17.225], [0.087, 8.445, 15.454], [3.766, 5.322, 12.5], [2.279, 6.784, 13.25], [5.322, 7.386, 15.917], [0.4, 7.951, 10.365], [10.484, 0.819, 12.877], [0.833, 1.887, 19.491], [6.275, 2.941, 15.906], [0.258, 6.138, 12.22], [3.411, 3.582, 15.806], [5.678, 1.64, 12.932], [6.755, 6.662, 12.773], [2.442, 1.497, 17.927], [4.892, 3.796, 14.29]]}, "structure_after_r2SCAN": {"cell_angstrom": [10.5, 10.5, 29.0], "elements": "O O O O Si O O Si O O O Si O O Si O O Si O O O O O O O O O O Si O Si O Si O O Si O Si O O O O Si O Si O O Si O O Si Si Si O O Si O O O O O Si Si O Si Si O Si Si Si O O O O O O O O O O O Hf Hf O Hf Hf O O O O O O O O O O O O O Hf O Hf O Hf O O O Hf O O O O Hf O O O O O Hf O Hf O Hf Hf Hf Hf Hf Hf Hf Hf O O O Hf Hf O O Hf O O O Hf O Hf Tb O O O O Tb O O Y Tb O Tb Tb O O O O Y O Tb", "tags": "10111101010011110011001101001001100010001001010101010111000000010100100111211111222121211122212122222212121112221111221211211111212212222222111211111111111111111111", "positions_angstrom": [[1.139, 2.014, 9.732], [8.316, 8.392, 5.363], [5.406, 3.657, 11.441], [2.018, 1.415, 12.212], [2.366, 2.077, 10.816], [8.286, 4.868, 12.187], [6.318, 6.711, 5.184], [6.199, 2.191, 11.426], [1.421, 1.264, 5.438], [7.409, 0.85, 16.951], [6.534, 1.057, 5.863], [5.37, 5.598, 5.876], [4.717, 9.588, 10.233], [4.226, 5.121, 9.572], [8.36, 9.449, 11.237], [10.096, 3.128, 12.519], [9.181, 1.003, 5.504], [1.27, 0.757, 8.735], [6.092, 1.364, 10.045], [6.948, 9.868, 11.839], [0.269, 9.429, 5.639], [5.67, 9.144, 5.671], [8.819, 7.97, 12.006], [3.597, 7.526, 9.002], [2.613, 5.385, 7.479], [5.387, 7.216, 11.145], [7.86, 4.992, 8.04], [8.038, 2.604, 7.221], [4.034, 4.521, 11.056], [3.978, 0.631, 5.639], [2.709, 4.539, 6.095], [9.141, 6.229, 9.934], [4.272, 8.066, 10.4], [3.137, 3.019, 6.392], [5.168, 0.045, 7.936], [8.206, 8.943, 8.263], [1.585, 10.014, 9.736], [0.126, 0.5, 6.022], [1.202, 4.577, 5.503], [2.591, 0.856, 7.808], [2.703, 3.636, 11.002], [9.595, 8.329, 7.685], [6.825, 8.054, 5.946], [2.879, 8.156, 11.316], [2.78, 1.459, 6.307], [3.653, 1.429, 10.046], [8.992, 4.563, 5.701], [9.924, 6.972, 11.129], [10.44, 6.802, 5.71], [7.778, 2.395, 11.594], [10.389, 5.257, 6.183], [1.458, 8.996, 10.987], [3.793, 6.082, 8.32], [9.481, 0.06, 11.271], [9.34, 3.71, 9.926], [5.984, 1.311, 16.333], [3.939, 5.173, 5.207], [8.042, 10.459, 7.698], [7.034, 8.044, 7.574], [0.086, 0.824, 7.634], [4.993, 6.322, 7.277], [9.786, 8.22, 6.069], [7.77, 4.099, 6.691], [8.04, 8.849, 9.804], [9.235, 4.966, 8.91], [4.846, 0.484, 9.475], [6.305, 4.276, 6.032], [5.329, 0.082, 6.313], [8.903, 3.536, 11.483], [7.97, 1.132, 6.586], [10.423, 5.112, 7.818], [1.055, 9.321, 12.503], [1.108, 5.649, 14.621], [5.005, 8.881, 17.697], [5.901, 6.934, 23.523], [7.093, 3.222, 18.993], [4.662, 3.335, 19.897], [10.064, 8.816, 17.815], [4.647, -0.1, 19.874], [7.945, 7.996, 16.354], [8.663, 1.682, 21.761], [1.943, 8.679, 23.15], [4.53, -0.07, 22.05], [4.994, 1.555, 17.657], [9.777, 3.432, 22.05], [5.866, 5.012, 19.236], [5.941, 5.177, 21.567], [7.81, 8.267, 19.049], [9.709, 1.502, 17.819], [4.669, 4.92, 17.71], [8.342, 6.928, 23.576], [3.091, -0.07, 23.574], [3.414, 5.181, 21.762], [2.022, 10.333, 19.724], [0.65, 6.932, 23.522], [9.974, 3.552, 19.86], [5.901, 3.43, 23.525], [0.693, 8.678, 21.565], [3.091, 3.43, 23.578], [1.942, 5.18, 23.15], [8.342, -0.071, 23.574], [7.195, 8.679, 23.151], [5.372, 0.254, 15.316], [1.943, 1.678, 23.15], [2.234, 8.4, 18.09], [0.691, 5.181, 21.564], [10.202, 6.957, 19.889], [0.748, 8.793, 19.454], [5.135, 6.892, 19.874], [3.414, 1.681, 21.761], [8.665, 8.679, 21.761], [8.662, 5.181, 21.76], [8.788, 7.022, 17.872], [6.488, 8.348, 14.065], [1.948, 3.881, 18.657], [9.937, -0.138, 19.902], [8.342, 3.432, 23.577], [5.941, 1.672, 21.568], [8.86, 8.296, 14.604], [0.691, 1.671, 21.566], [3.522, 3.224, 17.512], [7.456, 5.579, 18.073], [7.194, 1.678, 23.152], [5.963, 8.723, 19.447], [9.925, 4.877, 13.84], [0.552, 5.059, 19.397], [5.995, 1.728, 19.519], [8.701, -0.177, 18.229], [4.528, 3.431, 22.054], [3.36, 10.138, 18.26], [3.091, 6.93, 23.575], [5.942, 8.678, 21.567], [7.18, 0.114, 19.525], [9.78, -0.069, 22.048], [7.194, 5.18, 23.152], [3.414, 8.68, 21.76], [0.651, 3.432, 23.52], [4.529, 6.932, 22.051], [5.901, -0.069, 23.523], [0.65, -0.07, 23.522], [10.486, 5.838, 17.606], [6.587, 10.35, 13.682], [5.8, 5.617, 14.447], [9.779, 6.931, 22.048], [1.451, 7.138, 16.267], [3.319, 7.399, 15.092], [9.381, 3.736, 15.313], [8.653, 6.398, 14.192], [8.512, 10.326, 14.123], [8.326, 3.111, 17.001], [0.202, 8.375, 15.097], [3.823, 5.358, 12.437], [2.308, 6.806, 13.176], [5.388, 7.344, 15.755], [0.421, 7.942, 10.342], [10.585, 0.8, 12.914], [0.857, 1.737, 19.23], [6.331, 2.772, 15.716], [0.296, 6.125, 12.177], [3.425, 3.403, 15.635], [5.688, 1.603, 12.867], [6.765, 6.473, 12.666], [2.488, 1.361, 17.692], [4.913, 3.683, 14.13]]}, "notes_on_the_results": {"known_limit": "Where our DFT code holds a lanthanide's 4f shell in the core, it uses pslibrary's PAW files with an added f projector. That projector was set by agreement with VASP, so a repeat in VASP isn't wholly independent. "}, "run_times": ["melt and quench of 2 cells with the learned potential PET-MAD, 64 runs (164 atoms): 2,499 to 4,549 s each on 4 vCPUs (AMD EPYC, Intel Xeon).", "r²SCAN relaxation in our DFT code, 127 runs (164 atoms): 147 to 1,082 s each on 16 vCPUs (AMD EPYC, Intel Xeon).", "HSE06 single point in our DFT code, 4 runs (164 atoms): 562 to 1,181 s each on 16 vCPUs (AMD EPYC, Intel Xeon)."]}